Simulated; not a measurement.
{"formula": "RbMnCr2O8", "space_group": "P-1", "property": "effective masses", "method": {"name": "r²SCAN+U without spin–orbit coupling or phonons, as the bare bands' conductivity masses, averaged over each edge's carriers at 300 K", "program": "The DFT code and BoltzTraP2 26.3.1"}, "notes": ["A carrier's mass is the harmonic mean over directions.", "The distance to the next band is the least at one k-point, among the states within 0.1 eV of the edge.", "The moments are held in their order, which a real crystal may have lost at 300 K. Another order, even of nearly the same energy, can halve or double a heavy mass.", "These masses can depend strongly on the U, and with the same U two codes differed by a quarter in one of our tests. Real carriers in such a crystal may hop as small polarons, which are left out.", "The remaining notes are on the crystal's structure and ground state.", "In our tests on oxides, the gap in r²SCAN with a U missed measured ones by 0.5 eV on average, and was about as often too wide as too narrow.", "r²SCAN+U can choose the wrong magnetic order, or give one to a crystal that really has none."], "caution": "Some of these results are doubtful; see the notes after them.", "values": {"electron_mass_mₑ": 11, "electron_masses_by_direction_mₑ": {"at 9° from a": 5.6, "at 18° from the normal to the ac plane": 16, "at 19° from c": 36}, "electron_density_of_states_mass_mₑ": 11, "effective_density_of_conduction_states_at_300_K_per_cm3": 9.4e+20, "distance_to_the_next_conduction_band_of_its_spin_eV": 0.59, "hole_mass_mₑ": 6.8, "hole_masses_by_direction_mₑ": {"at 6° from [1−10]": 3.1, "at 4° from the normal to the ab plane": 12, "at 7° from [110]": 25}, "hole_density_of_states_mass_mₑ": 5.4, "effective_density_of_valence_states_at_300_K_per_cm3": 3.2e+20, "distance_to_the_next_valence_band_of_its_spin_eV": 0.75}, "structure": {"cell": {"a": 4.994, "b": 5.133, "c": 8.074, "alpha": 82.73, "beta": 85.32, "gamma": 66.44}, "sites": [["Rb", "1a", 0, 0, 0], ["Mn", "1b", 0, 0, 0.5], ["Cr", "2i", 0.3865, 0.3718, 0.3025], ["O", "2i", 0.2476, 0.7929, 0.6801], ["O", "2i", 0.2215, 0.2304, 0.4507], ["O", "2i", 0.2781, 0.7114, 0.3238], ["O", "2i", 0.3095, 0.3375, 0.1205]], "relaxed_in": "r²SCAN+U (U = 1.7 eV on Mn and 1 eV on Cr)", "starting_structure": "a calculated one from the Open Quantum Materials Database"}, "ground_state": {"method": "r²SCAN+U", "program": "dft", "energy_above_hull_meV_per_atom": 11, "magnetic_order": "antiferromagnetic"}, "notes_on_the_results": {"notes": ["The gap of these bands, 1.37 eV, is well under HSE06's, 2.60, but HSE06 can overstate the gaps of such compounds, so either may be the nearer.", "The magnetic cell is twice as large as the crystal's primitive cell. That folds the bands, so the next band can be the same one, brought from another wavevector."], "on_the_method": {"known_error": "We have no test on magnets or on bands as narrow as its electrons' and holes', whose masses depend strongly on the functional and the U, and whose real carriers often hop as small polarons."}}, "run_times": {"this_property": ["r²SCAN+U single point with band energies, 4 runs (24 atoms, 112 k-points, spin-polarised): from 31 s (bands at 74 k-points) to 85 s (bands at 320 k-points) on 16 vCPUs, summing to 3.9 min.", "BoltzTraP2, band interpolation and Boltzmann transport (24 atoms, 4 bands, 336 irreducible k-points): 2 s on 4 vCPUs (Intel Xeon).", "Together these used 62 vCPU-minutes."]}}